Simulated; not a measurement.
{"formula": "K3NaFeCl6", "space_group": "C2/m", "property": "relaxed structure and formation energy", "method": {"name": "r²SCAN+U+rVV10 (U = 2.5 eV on Fe)", "program": "dft", "known_error": "On oxides and halides with a U in our tests, it missed measured formation enthalpies by 0.03 eV per atom and volumes by 2% on average. Its competing phases and elements may have used any of our builds. Put on one zero, their energies agreed within 0.13 meV per atom in nine of ten, but about one magnetic run in fifty ended in another state."}, "notes": ["A learned potential took the relaxation's first steps, and DFT finished it. No distortion of lower symmetry was looked for, except any that an order of spins or orbitals brings, so the crystal may be unstable against one.", "The hull is built from a list of measured and predicted phases of these elements, in the same method. Most of those were relaxed by a learned potential and then loosely by DFT, which in a few left the potential's cell as it was.", "The energies of the metals with a U, and of O₂, F₂ and Cl₂, each have a shift that is fitted to measured formation enthalpies.", "A label such as K1 counts that element's sites, in the structure's order.", "The formation energy is relative to bcc K, bcc Na, Fe's fitted energy and Cl₂'s fitted energy.", "Its gap is called direct or indirect in the zone of the magnetic cell, which is twice as large as the crystal's primitive cell and folds its bands.", "In our tests on five chlorides and bromides, the gap in r²SCAN with a U was up to 1.5 eV too narrow.", "r²SCAN+U+rVV10 can choose the wrong magnetic order, or give one to a crystal that really has none.", "With a U, an order of the d orbitals can distort a crystal far more than it really does."], "caution": "Some of these results are doubtful; see the notes after them.", "structure": {"cell": {"a": 8.601, "b": 12.633, "c": 6.71, "beta": 121.99}, "sites": [["K", "2a", 0, 0, 0], ["K", "4f", 0.25, 0.25, 0.5], ["Na", "2b", 0, 0.5, 0], ["Fe", "2d", 0, 0.5, 0.5], ["Cl", "4i", 0.2214, 0, 0.5359], ["Cl", "8j", 0.1387, 0.3608, 0.8123]], "relaxed_in": "r²SCAN+U+rVV10 (U = 2.5 eV on Fe)", "before_relaxation": {"source": "a calculated one from the Materials Project", "space_group": "R-3m", "cell": {"a": 12.861, "c": 6.935}, "sites": [["K", "9d", 0.5, 0, 0.5], ["Na", "3b", 0, 0, 0.5], ["Fe", "3a", 0, 0, 0], ["Cl", "18h", 0.0913, 0.9087, 0.2142]]}}, "values": {"formation_energy_eV_per_atom": -1.89, "energy_above_hull_meV_per_atom": 70, "band_gap_eV": 3.23, "gap_is_direct": true, "least_direct_gap_eV": 3.23, "density_g_per_cm3": 2.2, "volume_Å3_per_atom": 28.11, "magnetic_order": "antiferromagnetic", "kind_of_order_is_decided_in_this_method": true, "net_moment_μB_per_formula_unit": 0.0, "dimensions_of_bonding": 3, "is_polar": false, "nearest_neighbours_Å": {"Fe–Cl": 2.5, "Na–Cl": 2.74, "K–Cl": 3.05}, "neighbours": {"K1": "6 Cl (2 at 3.05 and 4 at 3.19 Å)", "K2": "6 Cl (2 at 3.06, 2 at 3.18 and 2 at 3.19 Å)", "Na": "6 Cl (2 at 2.74 and 4 at 2.77 Å) [NaCl₆ octahedron, angles 79 to 101°]", "Fe": "6 Cl (4 at 2.50 and 2 at 2.53 Å) [FeCl₆ octahedron]", "Cl1": "1 Fe at 2.53 Å, 1 Na at 2.74 Å and 3 K (1 at 3.05 and 2 at 3.19 Å)", "Cl2": "1 Fe at 2.50 Å, 1 Na at 2.77 Å and 3 K (1 at 3.06, 1 at 3.18 and 1 at 3.19 Å)"}, "shortest_distances_of_other_pairs_Å": {"Na–Fe": 3.35, "K–Fe": 3.8}, "lowest_mixture_of_other_formulas": [{"formula": "KFeCl3", "space_group": "Pnma", "share_of_atoms": 0.455, "formation_energy_eV_per_atom": -1.671, "structure_is_from": "the Materials Project"}, {"formula": "KCl", "space_group": "Fm-3m", "share_of_atoms": 0.364, "formation_energy_eV_per_atom": -2.232, "structure_is_from": "the Materials Project"}, {"formula": "NaCl", "space_group": "Fm-3m", "share_of_atoms": 0.182, "formation_energy_eV_per_atom": -2.091, "structure_is_from": "the Materials Project"}], "energy_above_that_mixture_meV_per_atom": 62}, "measured": ["Measured on K3NaFeCl6 (rinneite, R-3c): density 2.35 g/cm³ (specific gravity).", "Measured on K3NaFeCl6 (rinneite, R-3c): density 2.34 g/cm³.", "Measured on K3NaFeCl6 (rinneite, R-3c): density 2.3 g/cm³.", "Measured on K3NaFeCl6 (R-3c): volume 25.49 Å³/atom (10 K, diffraction).", "Measured on K3NaFeCl6 (R-3c): volume 26.28 Å³/atom (diffraction)."], "notes_on_the_results": {"notes": ["In a separate calculation of its elastic constants at 0 K, a strain lowered the structure's energy, so it came out mechanically unstable. These values are for it undistorted.", "The crystal's relaxation began in space group R-3m with 11 atoms in the primitive cell, and didn't keep that symmetry.", "Through its 6 Cl, Na shares faces with 2 Fe. Through its 6 Cl, Fe shares faces with 2 Na. That count leaves out K.", "The crystal lies 70 meV per atom above another structure of this formula, one from the Materials Project in space group C2/c. That structure has a formation energy of −1.960 eV per atom and 25.3 Å³ per atom, and is listed with 22 atoms in its primitive cell. On its own mesh of k-points, that structure's gap is 3.2 eV in r²SCAN+U+rVV10 (a full calculation may find another magnetic order, and a gap that differs by about 1 eV).", "Occupations of the d shells' natural orbitals, out of 1 for each spin, with U = 2.5 eV on Fe: Fe, majority 1.00 × 5 and minority 0.99, 0.13, 0.10, 0.03 × 2.", "The electrons with a U may settle in several states, and this is the lowest that a search found in this cell. The orbitals with a U have less symmetry than the starting structure, and the atoms were free to follow."]}, "run_times": {"relaxation_and_ground_state": ["r²SCAN+U+rVV10 single point (11 atoms, 32 k-points, spin-polarised): 43 s on 4 vCPUs (AMD EPYC).", "r²SCAN+U+rVV10 search for the lowest filling of the orbitals, 3 runs (spin-polarised, light settings): from 24 s (22 atoms, 9 k-points) to 2.7 min (11 atoms, 3×3×3 k-mesh) on 4 vCPUs (AMD EPYC), summing to 5.4 min.", "r²SCAN+U+rVV10 single point, 9 runs (11 atoms): from 10 s (36 k-points, light settings) to 37 s (36 k-points, spin-polarised) on 4 vCPUs (AMD EPYC), summing to 2.8 min.", "r²SCAN+U+rVV10 single point, 8 runs (22 atoms, spin-polarised): from 7 s (18 k-points, light settings) to 21 s (75 k-points) on 16 vCPUs (AMD EPYC), summing to 83 s.", "r²SCAN+U+rVV10 relaxation, 5 runs (11 atoms, spin-polarised): from 14 s (32 k-points, 5 steps) to 50 s (36 k-points, 8 steps) on 16 vCPUs (AMD EPYC), summing to 2.0 min.", "r²SCAN+U+rVV10 single point with band energies, 2 runs (22 atoms, 75 k-points, spin-polarised): 26 s (bands at 26 k-points) and 39 s (bands at 53 k-points) on 16 vCPUs (AMD EPYC).", "Together these used 1.8 vCPU-hours."]}}